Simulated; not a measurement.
{"formula": "BSb", "space_group": "F-43m", "property": "an insulator's quasiparticle gap, as photoemission measures it", "method": {"name": "G₀W₀, starting from the crystal as relaxed in r²SCAN", "program": "dft", "settings": {"start": "HSE06"}, "as_run": ["G₀W₀ from HSE06, by the DFT code, on the structure that r²SCAN relaxed in the DFT code, with the screening's full dependence on frequency and without spin–orbit coupling or phonons."], "by_quantity": ["band gap, least direct gap: G₀W₀ from HSE06"], "in_general": "One step of many-body perturbation theory corrects a starting functional's band edges for screened exchange and correlation. Excitons, phonons and spin–orbit coupling, which usually lower absorption edges, are left out. Started from r²SCAN it averaged 0.1 eV above 24 simple solids' measured gaps, and started from HSE06 0.3, scattering by 0.2. From r²SCAN, shallow filled d levels left gaps too narrow, by 1.4 eV in CuCl and 0.5 in ZnO, probably partly because our basis is incomplete. The DFT code calculates the quasiparticle levels. Our own scripts extrapolate them in plane waves and k-points, interpolate the corrections onto the crystal's denser bands, and for heavy atoms may estimate spin–orbit coupling from its effect in r²SCAN."}, "notes": ["G₀W₀ from HSE06, by the DFT code, on the structure that r²SCAN relaxed in the DFT code, with the screening's full dependence on frequency and without spin–orbit coupling or phonons."], "values": {"band_gap_by_G₀W₀_from_HSE06_in_eV": 1.43, "least_direct_gap_by_G₀W₀_from_HSE06_in_eV": 3.52, "excess_of_the_least_direct_gap_over_the_band_gap_by_G₀W₀_from_HSE06_in_eV": 2.09}, "structure": {"cell": {"a": 5.248}, "sites": [["B", "4a", 0, 0, 0], ["Sb", "4c", 0.25, 0.25, 0.25]], "relaxed_in": "r²SCAN", "starting_structure": "a calculated one from the Materials Project"}, "notes_on_the_results": {"notes": ["Band gap by G₀W₀: 1.43 eV, indirect, from Γ to X. The least direct gap is 3.52 eV, at Γ.", "In HSE06, G₀W₀'s two edge states lie 1.24 eV apart. With bare exact exchange in place of HSE06's exchange and correlation they would lie 5.5 eV apart, so screening takes back 4.1 eV. The quasiparticles' weights Z are 0.80 at the top and 0.82 at the bottom.", "Convergence: 512 k-points, with the screening and the empty bands cut off at 100 eV, give an unconverged 1.26 eV. Extrapolating the mesh, from 128 and 512 points, changes that by 0.00 eV. Extrapolating the basis, by runs with harder PAW files and cutoffs of up to 600 eV on a coarser mesh, from r²SCAN, changes it by +0.16 eV. The numerical error is about ±0.05 eV, mostly from the basis.", "Spin–orbit coupling narrows r²SCAN's gap by 0.09 eV."], "on_the_method": {"caveats": ["The numerical error is about ±0.05 eV, mostly from the basis."], "uncertainty_of_the_calculation": {"band gap": "0.05 eV"}}}, "run_times": {"this_calculation": ["G₀W₀@HSE06 quasiparticle energies with their ground state, 2 runs (2 atoms, 91 bands, 100 eV screening cutoff): 21 s (128 k-points) and 95 s (8×8×8 k-mesh) on 4 vCPUs (Intel Xeon).", "G₀W₀@r²SCAN quasiparticle energies with their ground state, 4 runs (2 atoms, 16 k-points): from 6 s (91 bands, 100 eV screening cutoff) to 69 s (1,218 bands, 600 eV screening cutoff) on 4 vCPUs (Intel Xeon), summing to 1.9 min.", "r²SCAN single point with band energies, 2 runs (2 atoms, 9×9×9 k-mesh): 13 s (bands at 1 k-point) and 14 s (bands at 25 k-points) on 4 vCPUs (Intel Xeon).", "r²SCAN+SOC single point with band energies (2 atoms, 432 k-points, with a search for the band edges over many further k-points): 21 s on 4 vCPUs (Intel Xeon).", "Together these used 19 vCPU-minutes."]}}